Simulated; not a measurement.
{"formula": "SmH2", "space_group": "Fm-3m", "property": "Bader charges", "method": {"name": "r²SCAN, with Bader's analysis of the density", "program": "our DFT code", "known_error": "In our tests on ten compounds of lanthanides with 4f in the core, our DFT code's charge on the lanthanide was 0.03 to 0.08 e higher than VASP's, and no other element's differed by more."}, "notes": ["A Bader charge is not an oxidation state: in a salt it's usually smaller, and in an alloy it also counts how the atoms share the space.", "Our own script averages the atoms' charges, and gives any maximum of the density on a bond between two like atoms of a non-metal or metalloid to those atoms.", "Electrons between the atoms, as in an electride, count as an atom's unless the density has a maximum there.", "The remaining notes are on the crystal's structure and ground state.", "Sm is calculated as trivalent, with its 4f electrons held in the core, so their moment and levels are left out. Its PAW file is pslibrary's, regenerated with an added f projector that was set by agreement with VASP."], "structure": {"cell": {"a": 5.372}, "sites": [["Sm", "4a", 0, 0, 0], ["H", "8c", 0.25, 0.25, 0.25]], "relaxed_in": "r²SCAN", "starting_structure": "a measured one from the Crystallography Open Database"}, "values": {"mean_charges_e": {"Sm": 1.61, "H": -0.8}, "mean_basin_volumes_Å3": {"Sm": 19.7, "H": 9.5}}, "ground_state": {"method": "r²SCAN", "program": "our DFT code", "energy_above_hull_meV_per_atom": 0, "magnetic_order_without_4f_moments": "none"}, "run_times": {"this_property": ["Our DFT code, r²SCAN single point with Bader charges (3 atoms, 5,488 k-points): 2 s on 4 vCPUs (AMD EPYC)."]}}